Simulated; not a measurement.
{"formula": "Mg3Au4Sn", "space_group": "Im-3m", "property": "relaxed structure and formation energy", "method": {"name": "r²SCAN", "program": "dft", "known_error": "On alloys and other crystals with few anions or none in our tests, it missed measured formation enthalpies by 0.05 eV per atom and volumes by 1.5% on average. Its competing phases and elements may have used any of our builds. Put on one zero, their energies agreed within 0.13 meV per atom in nine of ten, but about one magnetic run in fifty ended in another state."}, "notes": ["A learned potential took the relaxation's first steps, and DFT finished it. No distortion of lower symmetry was looked for, except any that an order of spins or orbitals brings, so the crystal may be unstable against one.", "The values with spin–orbit coupling rest on a further run, with no atom moved. All the others leave it out.", "The hull is built from a list of measured and predicted phases of these elements, in the same method. Most of those were relaxed by a learned potential and then loosely by DFT, which in a few left the potential's cell as it was.", "In our tests the cohesive energies of 22 transition metals missed by 0.4 eV per atom on average, and a compound carries its elements' errors in proportion.", "The states at the Fermi level are averaged over about 0.1 eV.", "The formation energy is relative to hcp Mg, fcc Au and grey Sn.", "Our list of phases has no other structure of this formula, so none was compared.", "r²SCAN puts grey tin, the reference for Sn, about 0.1 eV per atom too far below white tin, the metal (against the real difference in Mehl et al., arXiv:2010.07168). So a metal's formation energy can be about 0.1 eV too high for each Sn atom, as our fit to measured intermetallics also finds, with a wide scatter. That changes its energy above the hull only where elemental Sn is a competing phase."], "values": {"formation_energy_eV_per_atom": -0.424, "energy_above_hull_meV_per_atom": 86, "cohesive_energy_eV_per_atom": 3.18, "band_gap_eV": 0.0, "states_at_fermi_level_per_eV_per_atom": 0.29, "unenhanced_sommerfeld_coefficient_mJ_per_K2_per_mol_of_atoms": 0.69, "density_g_per_cm3": 11.01, "volume_Å3_per_atom": 18.47, "magnetic_order": "none", "formation_energy_with_spin_orbit_eV_per_atom": -0.427, "band_gap_with_spin_orbit_eV": 0.0, "states_at_fermi_level_with_spin_orbit_per_eV_per_atom": 0.31, "dimensions_of_bonding": 3, "is_polar": false, "nearest_neighbours_Å": {"Au–Sn": 2.88, "Mg–Au": 2.88}, "neighbours": {"Mg": "8 Au at 2.88 Å, 4 Mg at 3.33 Å and 2 Sn at 3.33 Å", "Au": "6 Mg at 2.88 Å, 2 Sn at 2.88 Å and 6 Au at 3.33 Å", "Sn": "8 Au at 2.88 Å and 6 Mg at 3.33 Å"}, "lowest_mixture_of_other_formulas": [{"formula": "Mg2Au3", "space_group": "I4/mmm", "share_of_atoms": 0.625, "formation_energy_eV_per_atom": -0.533, "structure_is_from": "Alexandria"}, {"formula": "MgAuSn", "space_group": "F-43m", "share_of_atoms": 0.375, "formation_energy_eV_per_atom": -0.473, "structure_is_from": "the Materials Project"}], "energy_above_that_mixture_meV_per_atom": 86}, "structure": {"cell": {"a": 6.661}, "sites": [["Mg", "6b", 0, 0.5, 0.5], ["Au", "8c", 0.25, 0.25, 0.25], ["Sn", "2a", 0, 0, 0]], "relaxed_in": "r²SCAN", "before_relaxation": {"source": "a calculated one from the Alexandria database", "space_group": "Im-3m", "cell": {"a": 6.72}, "sites": [["Mg", "6b", 0, 0.5, 0.5], ["Au", "8c", 0.25, 0.25, 0.25], ["Sn", "2a", 0, 0, 0]]}}, "notes_on_the_results": {"notes": ["No lower state came from starting with parallel spins."]}, "run_times": {"relaxation_and_ground_state": ["The learned potential PET-MAD, first guess at the structure, which DFT may not use (8 atoms): 15 s on 4 vCPUs (Intel Xeon).", "r²SCAN single point, 5 runs (8 atoms): from 5 s (6×6×6 k-mesh, light settings) to 8 s (9×9×9 k-mesh) on 4 vCPUs (AMD EPYC), summing to 34 s.", "r²SCAN relaxation (8 atoms, 7×7×7 k-mesh, 4 steps): 9 s on 4 vCPUs (AMD EPYC).", "r²SCAN single point with band energies (8 atoms, 7×7×7 k-mesh, bands at 75 k-points): 10 s on 4 vCPUs (AMD EPYC).", "r²SCAN single point with density of states (8 atoms, 5×5×5 k-mesh, 10×10×10 k-mesh for the density of states): 9 s on 4 vCPUs (AMD EPYC).", "r²SCAN+SOC single point with density of states (8 atoms, 5×5×5 k-mesh, 10×10×10 k-mesh for the density of states): 11 s on 16 vCPUs (AMD EPYC).", "Together these used 8.1 vCPU-minutes."]}}